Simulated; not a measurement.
{"formula": "Ba5Cu2Ga", "space_group": "I4/mcm", "property": "electric field gradients and quadrupole couplings", "method": {"name": "r²SCAN", "program": "dft", "known_error": "These runs use the DFT code's usual PAW data, as the ground state did."}, "notes": ["The gradients are for atoms at rest. Vzz is the tensor's principal value of largest size. A coupling is the size of eQVzz/h, for the isotope's tabulated quadrupole moment Q (Stone, IAEA, INDC(NDS)-0833, 2021). A site's number counts its element's sites in the structure's order.", "The gradients are those of the magnetic state, whose order, uneven filling of the orbitals or slight distortion can give a site a gradient or an asymmetry that the structure's symmetry forbids. Where it makes a site's atoms differ, the largest is given. An NQR line leaves out the hyperfine field of that order, which would split it."], "caution": "Some of these results are doubtful; see the notes after them.", "structure": {"cell": {"a": 8.62, "c": 16.473}, "sites": [["Ba", "4c", 0, 0, 0], ["Ba", "16l", 0.18, 0.68, 0.1431], ["Cu", "8h", 0.4013, 0.9013, 0], ["Ga", "4a", 0, 0, 0.25]], "relaxed_in": "r²SCAN", "starting_structure": "a guess, made by putting other elements into a known structure and scaling its cell"}, "values": {"sites": {"Ba1": {"Vzz_1e21_V_per_m2": 2.39, "asymmetry": 0.0, "isotope": "137Ba", "quadrupole_coupling_size_MHz": 13.7, "highest_NQR_line_MHz": 6.83}, "Ba2": {"Vzz_1e21_V_per_m2": 3.28, "asymmetry": 0.72, "isotope": "137Ba", "quadrupole_coupling_size_MHz": 18.7, "highest_NQR_line_MHz": 10.1}, "Cu": {"Vzz_1e21_V_per_m2": 2.16, "asymmetry": 0.84, "Vzz_axis": "along c", "isotope": "63Cu", "quadrupole_coupling_size_MHz": 11.5, "highest_NQR_line_MHz": 6.37}, "Ga": {"Vzz_1e21_V_per_m2": 0.28, "asymmetry": 0.0, "isotope": "69Ga", "quadrupole_coupling_size_MHz": 1.16, "highest_NQR_line_MHz": 0.578}}}, "ground_state": {"method": "r²SCAN", "program": "dft", "energy_above_hull_meV_per_atom": null, "magnetic_order": "ferromagnetic", "kind_of_order_is_decided_in_this_method": false}, "notes_on_the_results": {"notes": ["At Ba1, Ba2 and Ga, a coarser mesh of k-points may change the gradient by up to a quarter, or by 0.04 × 10²¹ V/m² where it is small.", "Where the asymmetry is near 1, Vzz's sign and axis say little.", "The remaining notes are on the crystal's structure and ground state.", "The magnetic order is undecided, since no order with opposed spins was tried. DFT often gives a metal weak moments that the real one lacks, so this one's may not be real.", "We don't give the energy above the hull, which is in doubt."]}, "run_times": {"this_property": ["r²SCAN single point with electric field gradients (16 atoms, 392 k-points, spin-polarised): 7.9 min on 4 vCPUs (Intel Xeon).", "r²SCAN single point with electric field gradients on a coarser k-mesh as a check (16 atoms, 147 k-points, spin-polarised): 3.7 min on 4 vCPUs (Intel Xeon).", "Together these used 47 vCPU-minutes."]}}